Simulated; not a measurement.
{"formula": "Rh6IrCu", "space_group": "C2/m", "property": "Bader charges", "method": {"name": "r²SCAN, with Bader's analysis of the density", "program": "our DFT code", "known_error": "In our tests on over 100 crystals, our DFT code's and VASP's mean charges of an element differed by 0.01 e in the median, and by about 0.3 e at most, in perchlorates, where our DFT code's match a calculation with all the electrons."}, "notes": ["Sites are numbered by element in the order of the structure's list, and are given only where an element's atoms differ by 0.05 e or more.", "A Bader charge is not an oxidation state: in a salt it's usually smaller, and in an alloy it also counts how the atoms share the space.", "Our own script averages the atoms' charges, and gives any maximum of the density on a bond between two like atoms of a non-metal or metalloid to those atoms.", "Electrons between the atoms, as in an electride, count as an atom's unless the density has a maximum there.", "The values leave out spin–orbit coupling."], "values": {"mean_charges_e": {"Rh": -0.01, "Ir": -0.14, "Cu": 0.22}, "charges_of_unlike_sites_e": {"Rh1": 0.01, "Rh2": -0.06, "Rh3": 0.0}, "mean_basin_volumes_Å3": {"Rh": 13.8, "Ir": 15.1, "Cu": 10.5}}, "structure": {"cell": {"a": 8.446, "b": 3.788, "c": 7.594, "beta": 116.75}, "sites": [["Rh", "4i", 0.2465, 0, 0.8716], ["Rh", "4i", 0.2522, 0, 0.3781], ["Rh", "4i", 0.4984, 0, 0.7527], ["Ir", "2a", 0, 0, 0], ["Cu", "2c", 0, 0, 0.5]], "relaxed_in": "r²SCAN", "starting_structure": "a calculated one from the Alexandria database"}, "ground_state": {"method": "r²SCAN", "program": "our DFT code", "energy_above_hull_meV_per_atom": 20, "magnetic_order": "none"}, "run_times": {"this_property": ["Our DFT code, r²SCAN single point with Bader charges (8 atoms, 882 k-points): 15 s on 16 vCPUs (AMD EPYC)."]}}